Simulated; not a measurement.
{"formula": "CaAu2Al5", "space_group": "Immm", "property": "optical response and colour of a metal", "method": {"name": "r²SCAN", "program": "dft", "known_error": "In our tests on 21 metals, its reflectance near 633 nm missed the measured one by 4 percentage points in the median, but by 19 to 28 in copper, TiN and AuAl₂, and in an earlier test by 38 in VN."}, "notes": ["The spectrum is that of independent particles, without local fields or spin–orbit coupling. The free electrons' damping isn't calculated, but taken as 0.1 eV. The transitions between bands are smeared by 0.1 eV, and their lifetimes, which would smooth peaks and dips, are left out.", "A reflectance is a flat surface's at normal incidence, and the colour is that of its mirror reflection in daylight. They and ε are means over polarisations. The film is free-standing and has that mean ε, and the sunlight is AM1.5G. The sphere is far smaller than the wavelength, and a value for a range is a mean over photon energy.", "r²SCAN puts the filled d bands of Au too high, so any transitions from them begin too low, in a true metal by some tenths of an eV.", "The lowest plasmon is taken as the first energy at which ε₁ rises through zero with an ε₂ under 2, or under 5 if that zero is sharp. The strongest peak of energy loss can lie far higher. Over 8 eV ε₁ often grazes zero, so the plasmon can be many eV wide, and another zero could have counted. Its energy hasn't been tested against measurement."], "values": {"unscreened_plasma_energy_of_free_electrons_eV": 5.18, "least_unscreened_plasma_energy_over_polarisations_eV": 4.64, "polarisation_of_plasmon_and_onset": "along a", "lowest_plasmon_eV": 14.84, "interband_onset_eV": null, "reflectance_percent": {"450 nm": 63, "550 nm": 61, "633 nm": 58, "650 nm": 58}, "permittivity_at_633_nm": {"ε1": 4.7, "ε2": 30}, "interband_ε2": {"0.5 eV": 21, "0.75 eV": 17, "1 eV": 17, "1.25 eV": 20, "1.5 eV": 26, "2 eV": 29, "3 eV": 21, "5 eV": 4.1}, "colour_CIELAB": {"L*": 82, "a*": -2, "b*": -3, "C*": 3}, "sunlight_absorbed_by_an_opaque_piece_percent": 39, "daylight_through_a_10_nm_film_percent": 13, "width_of_hyperbolic_range_eV": 0.0, "absorption_of_a_small_sphere_in_water_um2_per_um3": {"400 to 700 nm": 9.6, "700 to 1350 nm": 4.7}, "mean_interband_ε2_from_800_to_2500_nm": 19}, "structure": {"cell": {"a": 4.064, "b": 7.524, "c": 9.856}, "sites": [["Ca", "2a", 0, 0, 0], ["Au", "4j", 0.5, 0, 0.2444], ["Al", "2d", 0.5, 0, 0.5], ["Al", "8l", 0, 0.1865, 0.3546]], "relaxed_in": "r²SCAN", "starting_structure": "a calculated one from the Open Quantum Materials Database"}, "ground_state": {"method": "r²SCAN", "program": "dft", "energy_above_hull_meV_per_atom": 26, "magnetic_order": "none"}, "notes_on_the_results": {"notes": ["The free electrons' plasma energy is 5.18 eV (6.1 along a, 4.6 along b and 4.7 along c). The plasmon is given for light polarised along a, where the crystal conducts best. That polarisation's ε₁ first rises through zero at 1.20 eV, but with an ε₂ of 23 that is too damped to count as a plasmon. The lowest zero that is sharp, or has little loss, is the plasmon at 14.84 eV.", "Up to 8 eV, the mean ε₂ of the transitions between bands has a local peak of 33 at 2.2 eV. For light polarised along a, the ε₂ of the transitions between bands is already over 1 at 0.3 eV, the lowest energy that is looked at, so no onset is given. A clear window, in which it stays under 1 just above the plasmon, is looked for only where the plasmon lies under 5 eV.", "At 633 nm, depending on the polarisation, it reflects 56% along a, 59% along b and 59% along c, a contrast of 3 points.", "Between 0.5 and 5 eV, a small sphere of it in water absorbs with its most prominent peak at 1.05 eV, where its cross-section for each volume is 5.3 μm² per μm³ and ε is 2.7 + 16i for the polarisation that absorbs most. By 5 eV that cross-section has risen further, to 103. The sphere's plasmon needs ε₁ near −3.5 and a small ε₂.", "From 0.91 eV to 1.20 eV, ε₁ is negative for one polarisation and positive for another, and that is the widest of several such stretches. But to count as hyperbolic it has to be larger in size than ε₂ in both, and no such range is 0.05 eV wide. Within that stretch it comes nearest at 1.06 eV, where ε is −6.3 + 20i along a, 3.3 + 16i along b and 6.5 + 22i along c."]}, "run_times": {"this_property": ["r²SCAN single point with independent-particle optics (8 atoms, 432 k-points, 50 empty bands): 9.2 min on 4 vCPUs (AMD EPYC)."]}}